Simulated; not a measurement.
{"formula": "FeCo", "space_group": "Pm-3m", "property": "dilute substitutional solute", "of": {"solute": "Zn"}, "method": {"name": "r²SCAN supercell, relaxed in a fixed cell and corrected for its strain", "program": "dft", "known_error": "In pure non-magnetic metals, plain r²SCAN missed 22 measured heats of solution by 0.13 eV on average and up to 0.5, 32 changes of volume by 0.6 Å³ and up to 3.8, with transition metals' the worst, and 18 bindings with a vacancy by 0.07 eV and up to 0.2, and all three heats at saturation were 0.3 to 0.7 eV too high; no compound was checked; no magnet was checked in this functional."}, "notes": ["One atom of Zn took the place of one of Fe or Co in a ferromagnetic supercell of 64 atoms that repeats every 9.8 Å, and the atoms were relaxed in the fixed cell. Each of two unlike sites was calculated.", "No site between the atoms was calculated. Each relaxation kept its starting symmetry, so a lower form with less would have been missed. Zero-point motion and the entropy of vibrations are left out.", "The remaining notes are on the crystal's structure and ground state.", "r²SCAN can give a metal moments that are too large, or that the real one lacks, and can choose the wrong order."], "structure": {"cell": {"a": 2.838}, "sites": [["Fe", "1a", 0, 0, 0], ["Co", "1b", 0.5, 0.5, 0.5]], "relaxed_in": "r²SCAN", "starting_structure": "a measured one from the Crystallography Open Database"}, "values": {"replaces": "Fe", "heat_of_solution_from_its_element_eV": -0.17, "chemical_potential_of_the_replaced_atom_for_that_heat_from_its_element_eV": -0.43, "heat_of_solution_at_saturation_eV": -0.07, "change_of_volume_Å3_per_solute_atom": 0.0}, "ground_state": {"method": "r²SCAN", "program": "dft", "energy_above_hull_meV_per_atom": 0, "magnetic_order": "ferromagnetic"}, "notes_on_the_results": {"notes": ["Its heat of solution on Fe is −0.17 eV, counted from hcp Zn (space group P6_3/mmc), so dissolving it gives off heat. That is for the growth of the host that favours the solute most, with a chemical potential, counted from the element at 0 K, of −0.43 eV for Fe, in equilibrium with solid Fe₃Co₄ from Alexandria. It would be 0.60 eV on Co, in the growth that favours each. At saturation the heat on Fe is −0.07 eV, with chemical potentials, counted from the elements at 0 K, of −0.11 eV for Zn and −0.43 eV for Fe, in equilibrium with solid Fe₃Co₄ from Alexandria and solid Co₂Zn₃ from our own calculations. With little or no cost even then, it may dissolve far beyond the dilute limit, or form a compound that isn't listed.", "Relaxing moves the nearest atoms: 8 Co by 0.04 Å outwards on average; 6 Fe by 0.02 Å inwards on average. By the cell's stress and the host's bulk modulus, each atom of Zn would hardly change the crystal's volume, by 0.0 Å³. The Zn has next to no moment. It changes the crystal's net moment by −4.22 μB."]}, "run_times": {"this_property": ["Choice of a supercell: 4 s on 16 vCPUs (AMD EPYC).", "r²SCAN single point, 3 runs (2 atoms, 6,912 k-points, spin-polarised): 5 to 9 s each on 4 vCPUs (AMD EPYC), summing to 22 s.", "r²SCAN single point, 2 runs (64 atoms, 6×6×6 k-mesh, spin-polarised): 96 s to 1.8 min each on 16 vCPUs (AMD EPYC).", "r²SCAN relaxation in a fixed cell, 4 runs (64 atoms, 3×3×3 k-mesh, spin-polarised): from 30 s (3 steps) to 49 s (4 steps) on 16 vCPUs (AMD EPYC), summing to 2.5 min.", "Together these used 97 vCPU-minutes.", "Its runs, timed or not, include those on the perfect crystal, but not any shared ones behind its elements' energies and its competing phases."]}}